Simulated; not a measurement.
{"formula": "ZrSnSeS3", "space_group": "Pmn2_1", "property": "relaxed structure and formation energy", "method": {"name": "r²SCAN+rVV10", "program": "dft", "known_error": "On layered crystals in our tests, it missed measured formation enthalpies by 0.08 eV per atom and volumes by 1.9% on average. Its competing phases and elements may have used any of our builds. Put on one zero, their energies agreed within 0.13 meV per atom in nine of ten, but about one magnetic run in fifty ended in another state."}, "notes": ["A learned potential took the relaxation's first steps, and DFT finished it. No distortion of lower symmetry was looked for, except any that an order of spins or orbitals brings, so the crystal may be unstable against one.", "The values with spin–orbit coupling rest on a further run, with no atom moved. All the others leave it out.", "The hull is built from a list of measured and predicted phases of these elements, in the same method. Most of those were relaxed by a learned potential and then loosely by DFT, which in a few left the potential's cell as it was.", "In our tests the cohesive energies of 22 transition metals missed by 0.4 eV per atom on average, and a compound carries its elements' errors in proportion.", "A label such as S1 counts that element's sites, in the structure's order.", "Our list of phases has no other structure of this formula, so none was compared."], "caution": "Some of these results are doubtful; see the notes after them.", "structure": {"cell": {"a": 3.697, "b": 6.5, "c": 12.033}, "sites": [["Zr", "2a", 0, 0.0896, 0], ["Sn", "2a", 0, 0.4218, 0.4836], ["Se", "2a", 0, 0.7507, 0.8563], ["S", "2a", 0, 0.0858, 0.611], ["S", "2a", 0, 0.4298, 0.1096], ["S", "2a", 0, 0.7633, 0.3734]], "relaxed_in": "r²SCAN+rVV10", "before_relaxation": {"source": "a calculated one from the Open Quantum Materials Database", "space_group": "Pmn2_1", "cell": {"a": 3.719, "b": 6.554, "c": 12.819}, "sites": [["Zr", "2a", 0, 0.0356, 0], ["Sn", "2a", 0, 0.4774, 0.4775], ["Se", "2a", 0, 0.7025, 0.8592], ["S", "2a", 0, 0.1405, 0.6024], ["S", "2a", 0, 0.3785, 0.0992], ["S", "2a", 0, 0.8208, 0.3775]]}}, "values": {"formation_energy_eV_per_atom": -1.061, "energy_above_hull_meV_per_atom": 78, "cohesive_energy_eV_per_atom": 4.62, "band_gap_eV": 0.34, "gap_is_direct": false, "least_direct_gap_eV": 0.85, "density_g_per_cm3": 4.42, "volume_Å3_per_atom": 24.1, "magnetic_order": "none", "formation_energy_with_spin_orbit_eV_per_atom": -1.058, "band_gap_with_spin_orbit_eV": 0.31, "least_direct_gap_with_spin_orbit_eV": 0.83, "dimensions_of_bonding": 2, "is_polar": true, "nearest_neighbours_Å": {"Zr–S": 2.55, "Sn–S": 2.58, "Sn–Se": 2.65}, "neighbours": {"Zr": "5 S (2 at 2.55, 1 at 2.57 and 2 at 2.58 Å) and 1 Se at 2.80 Å [ZrS₅Se octahedron, angles 86 to 97°]", "Sn": "4 S (2 at 2.58, 1 at 2.59 and 1 at 2.67 Å) and 2 Se at 2.65 Å [SnS₄Se₂ octahedron]", "Se": "2 Sn at 2.65 Å and 1 Zr at 2.80 Å", "S1": "2 Zr at 2.55 Å and 1 Sn at 2.67 Å", "S2": "1 Zr at 2.57 Å and 2 Sn at 2.58 Å", "S3": "2 Zr at 2.58 Å and 1 Sn at 2.59 Å"}, "shortest_distances_of_other_pairs_Å": {"Zr–Sn": 3.68, "Zr–Zr": 3.7, "Sn–Sn": 3.7}, "lowest_mixture_of_other_formulas": [{"formula": "ZrS2", "space_group": "P-3m1", "share_of_atoms": 0.5, "formation_energy_eV_per_atom": -1.796, "structure_is_from": "the Materials Project"}, {"formula": "SnS2", "space_group": "P-3m1", "share_of_atoms": 0.25, "formation_energy_eV_per_atom": -0.521, "structure_is_from": "the Materials Project"}, {"formula": "SnSe2", "space_group": "P-3m1", "share_of_atoms": 0.25, "formation_energy_eV_per_atom": -0.443, "structure_is_from": "the Materials Project"}], "energy_above_that_mixture_meV_per_atom": 78}, "notes_on_the_results": {"notes": ["With a gap as narrow as this crystal's, r²SCAN+rVV10 can put the wrong valley lowest, as it does in Ge.", "Through its 1 Se and 5 S, Zr shares edges with 2 Zr and 4 Sn. Through its 2 Se and 4 S, Sn shares edges with 4 Zr and 2 Sn.", "The strongest bonds, judged by their lengths, form layers, and the shortest contact between those is Se–S at 3.67 Å.", "The formation energy is relative to ω-Zr (lower in r²SCAN+rVV10 than its usual form), grey Sn, trigonal Se and orthorhombic S₈.", "No moments survive from a start with parallel spins.", "The band gap is indirect, from a point near k = (0, 0.2, 0) to a point near k = (0.47, 0.5, 0). The least direct gap lies at Γ. Here k is in the reciprocal axes of the conventional cell.", "In r²SCAN+rVV10, a gap as narrow as this crystal's is often half the real one, or less."]}, "run_times": {"relaxation_and_ground_state": ["The learned potential PET-MAD, first guess at the structure, which DFT may not use (12 atoms): 13 s on 4 vCPUs (Intel Xeon).", "r²SCAN+rVV10 single point, 4 runs (12 atoms): from 13 s (48 k-points, light settings) to 19 s (48 k-points, spin-polarised, light settings) on 4 vCPUs (AMD EPYC), summing to 63 s.", "r²SCAN+rVV10 single point (12 atoms, 192 k-points): 8 s on 16 vCPUs (AMD EPYC).", "r²SCAN+rVV10 relaxation, 2 runs (12 atoms): 11 s (150 k-points, 2 steps) and 15 s (64 k-points, 9 steps) on 16 vCPUs (AMD EPYC).", "r²SCAN+rVV10 single point with band energies (12 atoms, 80 k-points, bands at 115 k-points): 18 s on 16 vCPUs (AMD EPYC).", "r²SCAN+rVV10 single point with band energies, 2 runs (12 atoms, 80 k-points): 18 s (bands at 22 k-points) and 19 s (bands at 7 k-points) on 4 vCPUs (AMD EPYC).", "r²SCAN+rVV10+SOC single point with band energies (12 atoms, 48 k-points, bands at 13 k-points): 20 s on 16 vCPUs (AMD EPYC).", "Together these used 27 vCPU-minutes."]}}